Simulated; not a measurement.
{"film": "phosphosilicate glass with one P to eight Si", "guest": "Nb", "charge": "0", "method": "Plane-wave PAW DFT in our DFT code, at Γ, in fixed periodic cells with one added atom of the guest. Many starts were proposed by a learned potential, and r²SCAN found every structure here, with a cutoff of 330 eV, coarse grids and a held total spin. Energies are single points at those structures, with a free spin and the program's search for lower electronic states, in r²SCAN, r²SCAN+rVV10 and PBEsol at 570 eV, and in HSE06 and DD-PBE0 at 510 eV. (The cutoffs are smooth, and the program's warnings quote their upper ends, 10% higher.) Another method may prefer another site, spin or path than r²SCAN's. DD-PBE0 is PBE0 with 1/ε∞ of exact exchange, here 0.46. A full shell with a wide gap was tested for a magnetic state only in r²SCAN. There is no spin–orbit coupling, and no thermal or zero-point term. A cell's highest filled and lowest empty Kohn–Sham levels are given where they lie at the guest, shifted for its images, which can put them outside the gap.", "cells": "The film is modelled by 5 periodic cells, with no surface, which were chosen from 12 for a low energy and a wide gap. Each was built from chosen groups, with no dangling bond, by Wooten, Winer and Weaire's bond switching on our own rough springs, at a chosen 2.2 g/cm³, so its chemistry is assumed, and a deposited film has more defects. The learned potential PET-MAD-S 1.6 then relaxed each, with or without a brief anneal, and kept whichever of 50 or more local disturbances lowered it, and r²SCAN+rVV10 relaxed it to zero stress. This record uses 3 of them.", "check_against_measurements": "This film and charge haven't been checked. In the method's main check, which it missed, singly charged ions' barriers in SiO₂ and As₂Se₃ were about a quarter too low. Six looser comparisons were from 56% too low to 31% too high, and four disputed or doubtful measurements were missed by factors of 2 to 9.", "known_errors": "Cells' barriers scatter by a median 21% of their mean. A missed chain leaves a barrier too high, and a missed site too low. Searched twice as hard from another seed, 11 barriers under 2.8 eV moved by a mean of 7% (37% at worst). Higher ones are usually too high: 11 moved by a mean of 12% (39% at worst), mostly downwards. The RPA, at r²SCAN's structures, differed from 113 full shells' barriers by a mean of 4%, and VASP's r²SCAN from 14 barriers by 1%. In cells four times as large, 9 barriers at charge +1 moved by a mean of 1.4%, and 3 other saddles weren't found again. Real films have rarer and deeper traps, and other defects, than a few small cells do.", "film_alone": {"atoms_in_a_cell": {"Si": 32, "P": 4, "O": 74}, "density_g_per_cm3": 2.31, "r²SCAN_permittivity_at_Γ_as_a_median_of_three_cells": {"static": 4.0, "optical": 2.19}, "gap_at_Γ_eV": {"r²SCAN": 6.0, "r²SCAN+rVV10": 5.88, "PBEsol": 5.3, "HSE06": 7.1, "DD-PBE0": 10.04}}, "definitions": "A cell's barrier is the highest top on the lowest chain of hops found that takes the guest from its lowest site to a site at least 10 Å away, and counts from the lowest site. The search, in r²SCAN, pulled the guest from the low sites in many directions, ran elastic bands between some of them, converged the saddles that mattered, and relaxed to both sides of each. The other methods were run only at the first site and r²SCAN's one or two highest tops, so they can miss their own highest. It's that atom's own barrier, with no field and no other defect. The charge is the whole cell's, and the barrier has no correction for its images. The film's strain energy is that of its atoms as they stand, with the guest taken away, over the untouched film. Its lasting change compares the last site with the first, each emptied and relaxed. Two of the film's atoms count as bonded up to 0.33 Å over their covalent radii's sum, unless both are Si, Ge, B or P and they share two or more N, O or C neighbours. A bond is listed as broken or made only if their distance also changes by over 0.5 Å, and a metal's contacts with metals, Si or Ge aren't listed.", "this_charge's_mean_energy_over_the_stablest_at_mid-gap_eV": {"r²SCAN": 0.0, "HSE06": 0.0}, "mean_barrier_eV": {"r²SCAN": 3.94, "r²SCAN+rVV10": 3.9, "PBEsol": 3.71, "HSE06": 3.87, "DD-PBE0": 3.89}, "methods_spread_percent_of_r²SCAN's": 6, "methods_agree_on_the_cells'_order": false, "rates": {"about": "log₁₀ of the rate a second of such a move, from each method's mean barrier, with an assumed prefactor of 10¹³ a second, no field, and the film and the charge unchanged. An error of 0.2 eV is 1.5 powers of ten at 400 °C.", "100 °C": {"r²SCAN": -40.2, "r²SCAN+rVV10": -39.7, "PBEsol": -37.1, "HSE06": -39.3, "DD-PBE0": -39.5, "r²SCAN's_slowest_and_fastest_cells": [-42.8, -38.4]}, "400 °C": {"r²SCAN": -16.5, "r²SCAN+rVV10": -16.2, "PBEsol": -14.8, "HSE06": -16.0, "DD-PBE0": -16.1, "r²SCAN's_slowest_and_fastest_cells": [-17.9, -15.5]}}, "by_cell": {"cell 1": {"search": "8 paths that a learned potential proposed, 1203 pulls (483 of them drawing together atoms of the film that had lost a bond) and 22 bands met 628 sites and 105 converged saddles, in 54,377 force calls, of which the last 15,102 gained little or nothing.", "barrier_eV": {"r²SCAN": 3.8, "r²SCAN+rVV10": 3.74, "PBEsol": 3.32, "HSE06": 3.72, "DD-PBE0": 3.85}, "r²SCAN": {"lowest_site": {"film's_bonds_changed": {"broken": {"P–O": 3}}, "neighbours_Å": "O 1.90, O 1.96, O 1.98, O 2.02, O 2.28", "guest's_Bader_charge_e": 2.52, "cell's_moment_μB": 1.0, "guest's_Hirshfeld_moment_μB": 0.06, "highest_filled_level": {"over_the_film's_valence_edge_eV": 2.69, "share_on_the_guest": 0.07}, "lowest_empty_level": {"over_the_film's_valence_edge_eV": 4.08, "share_on_the_guest": 0.38}, "film's_strain_energy_eV": 11.93, "atoms_within_3.6_Å_of_the_guest_xyz": "O -0.38 -1.81 -0.45; O -1.87 0.51 0.27; O 0.22 1.56 -1.20; O 1.59 0.49 1.15; O -0.13 -0.87 2.10; P 1.00 0.43 -2.13; P 1.17 -0.22 2.46; P -3.04 0.86 -0.68; O -2.44 0.65 -2.12; Si -1.33 -3.03 -0.01"}, "highest_top": {"distance_from_the_lowest_site_Å": 9.7, "film's_bonds_changed_since_then": {"broken": {"Si–O": 3, "P–O": 2}, "made": {"Si–O": 3, "P–O": 3}}, "neighbours_Å": "O 1.74, O 1.99, O 2.13, O 2.16, O 2.18", "guest's_Bader_charge_e": 2.36, "cell's_moment_μB": 1.0, "guest's_Hirshfeld_moment_μB": 0.81, "highest_filled_level": {"over_the_film's_valence_edge_eV": 3.64, "share_on_the_guest": 0.67}, "film's_strain_energy_eV": 16.97, "atoms_within_3.6_Å_of_the_guest_xyz": "O 1.46 -0.85 -0.41; O -1.49 -1.24 0.48; O -0.56 0.54 1.98; O -0.30 0.48 -2.09; O 0.13 2.16 0.28; Si 0.10 1.97 1.98; O -2.82 0.97 -0.01; Si -2.88 -0.49 0.77; P -0.05 -0.59 -3.12; Si 0.64 3.36 -0.71; O 1.60 1.87 2.55; O 1.28 -1.31 -3.04"}, "hops": [{"top_eV": 3.14, "top_is": "the highest point of a pull or a band, as no saddle converged", "neighbours_at_the_top_Å": "O 1.87, O 2.02, O 2.07, O 2.13, O 2.22", "next_site_eV": 1.76, "neighbours_there_Å": "O 1.94, O 1.96, O 1.98, O 2.00, O 2.19", "guest_moves_Å": 2.5, "film's_largest_move_Å": 2.6, "lesser_sites_passed": 1}, {"top_eV": 3.33, "neighbours_at_the_top_Å": "O 1.87, O 1.99, O 2.01, O 2.22", "next_site_eV": 1.7, "neighbours_there_Å": "O 1.72, O 2.06, O 2.08, O 2.12, P 2.52", "guest_moves_Å": 1.8, "film's_largest_move_Å": 2.3, "lesser_sites_passed": 5}, {"top_eV": 3.26, "neighbours_at_the_top_Å": "O 1.87, O 1.94, O 2.07, P 2.34, O 2.64", "next_site_eV": 1.41, "neighbours_there_Å": "O 1.72, O 2.00, O 2.04, O 2.48, P 2.54", "guest_moves_Å": 0.5, "film's_largest_move_Å": 2.9, "lesser_sites_passed": 4}, {"top_eV": 2.72, "neighbours_at_the_top_Å": "O 1.71, O 1.97, O 2.00, O 2.34, P 2.46", "next_site_eV": 1.4, "neighbours_there_Å": "O 1.71, O 1.92, O 1.94, O 1.96, P 2.75", "guest_moves_Å": 1.0, "film's_largest_move_Å": 1.5, "lesser_sites_passed": 1}, {"top_eV": 3.38, "neighbours_at_the_top_Å": "O 1.73, O 1.94, O 1.99, O 2.52, O 2.76", "next_site_eV": 1.34, "neighbours_there_Å": "O 1.71, O 1.95, O 2.06, O 2.16", "guest_moves_Å": 3.6, "film's_largest_move_Å": 3.5, "lesser_sites_passed": 13}, {"top_eV": 3.8, "neighbours_at_the_top_Å": "O 1.74, O 1.99, O 2.13, O 2.16, O 2.18", "next_site_eV": 0.91, "neighbours_there_Å": "O 1.71, O 2.03, O 2.05, O 2.17, O 2.55, O 2.62", "guest_moves_Å": 6.9, "film's_largest_move_Å": 6.8, "lesser_sites_passed": 8}], "film's_bonds_changed_at_the_end": {"broken": {"Si–O": 2, "P–O": 1}, "made": {"Si–O": 2, "P–O": 2}}, "lasting_change_in_the_film_eV": 5.65}}, "cell 2": {"search": "634 pulls (190 of them drawing together atoms of the film that had lost a bond) and 21 bands met 311 sites and 52 converged saddles, in 28,433 force calls, of which the last 7,867 gained little or nothing.", "barrier_eV": {"r²SCAN": 3.89, "r²SCAN+rVV10": 3.83, "PBEsol": 3.77, "HSE06": 3.92, "DD-PBE0": 3.96}, "r²SCAN": {"lowest_site": {"film's_bonds_changed": {"broken": {"P–O": 3}}, "neighbours_Å": "O 1.88, O 1.91, O 1.91, O 1.95", "guest's_Bader_charge_e": 2.52, "cell's_moment_μB": 1.0, "guest's_Hirshfeld_moment_μB": 0.04, "highest_filled_level": {"over_the_film's_valence_edge_eV": 2.32, "share_on_the_guest": 0.05}, "lowest_empty_level": {"over_the_film's_valence_edge_eV": 4.0, "share_on_the_guest": 0.17}, "film's_strain_energy_eV": 13.57, "atoms_within_3.6_Å_of_the_guest_xyz": "O -1.69 -0.45 0.70; O 0.23 -1.43 -1.24; O 1.72 -0.20 0.81; O -0.16 1.93 0.21; P -0.21 1.91 -1.44; Si -2.38 -1.77 1.32; Si 2.42 0.34 2.15; Si 1.19 -1.80 -2.48; O -1.18 -2.76 1.83"}, "highest_top": {"distance_from_the_lowest_site_Å": 3.0, "film's_bonds_changed_since_then": {"broken": {"P–O": 1}, "made": {"Si–O": 1, "P–O": 3}}, "neighbours_Å": "O 1.80, O 2.23, O 2.38, O 2.69, O 2.81", "guest's_Bader_charge_e": 1.46, "cell's_moment_μB": 3.0, "guest's_Hirshfeld_moment_μB": 2.35, "highest_filled_level": {"over_the_film's_valence_edge_eV": 4.31, "share_on_the_guest": 0.63}, "lowest_empty_level": {"over_the_film's_valence_edge_eV": 5.47, "share_on_the_guest": 0.63}, "film's_strain_energy_eV": 7.82, "atoms_within_3.6_Å_of_the_guest_xyz": "O 1.10 0.45 -1.35; O -2.15 -0.45 -0.40; O -0.58 -1.45 1.80; O 2.50 -0.44 0.90; O -0.17 -2.78 -0.34; O -0.99 1.15 -2.74; O 1.15 0.28 2.90; P 2.34 0.85 1.92; O -2.60 1.44 1.09; P -3.08 0.71 -0.21; O -0.59 -1.54 -2.72; Si -0.97 -2.91 1.08; Si 0.21 -0.99 3.20; Si -0.30 -0.13 -3.49; Si -0.63 -2.94 -1.94; Si 2.27 0.77 -2.65"}, "hops": [{"top_eV": 3.86, "top_is": "the highest point of a pull or a band, as no saddle converged", "neighbours_at_the_top_Å": "O 1.73, O 2.00, O 2.40, O 2.50", "next_site_eV": 2.14, "neighbours_there_Å": "O 1.70, O 1.98, P 2.50, O 2.55", "guest_moves_Å": 1.7, "film's_largest_move_Å": 2.5, "lesser_sites_passed": 4}, {"top_eV": 3.89, "neighbours_at_the_top_Å": "O 1.80, O 2.23, O 2.38, O 2.69, O 2.81", "next_site_eV": 1.64, "neighbours_there_Å": "O 1.71, O 2.00, O 2.22, O 2.29, P 2.43", "guest_moves_Å": 4.0, "film's_largest_move_Å": 2.6, "lesser_sites_passed": 4}, {"top_eV": 3.51, "neighbours_at_the_top_Å": "O 1.75, O 1.89, P 2.38, O 2.47, O 2.63", "next_site_eV": 1.12, "neighbours_there_Å": "O 1.85, O 1.89, O 1.92, P 2.55", "guest_moves_Å": 1.2, "film's_largest_move_Å": 4.3, "lesser_sites_passed": 1}, {"top_eV": 3.41, "neighbours_at_the_top_Å": "O 1.70, O 1.98, O 2.11, O 2.27, O 2.32", "next_site_eV": 1.76, "neighbours_there_Å": "O 1.70, O 1.99, O 2.06, O 2.32, O 2.56", "guest_moves_Å": 3.1, "film's_largest_move_Å": 3.3, "lesser_sites_passed": 5}, {"top_eV": 3.57, "top_is": "the highest point of a pull or a band, as no saddle converged", "neighbours_at_the_top_Å": "O 1.67, O 2.09, O 2.15, O 2.26, O 2.80", "next_site_eV": 0.22, "neighbours_there_Å": "O 1.94, O 1.96, O 1.97, O 2.00, O 2.33", "guest_moves_Å": 3.3, "film's_largest_move_Å": 3.3, "lesser_sites_passed": 4}, {"top_eV": 3.14, "neighbours_at_the_top_Å": "O 1.69, O 1.84, O 2.44, O 2.60, O 2.86", "next_site_eV": 2.42, "neighbours_there_Å": "O 1.69, O 1.91, O 2.33, O 2.38, O 2.43", "guest_moves_Å": 2.9, "film's_largest_move_Å": 2.7, "lesser_sites_passed": 4}], "film's_bonds_changed_at_the_end": {"broken": {"P–O": 2}, "made": {"Si–O": 1, "P–O": 3}}, "lasting_change_in_the_film_eV": 7.09}}, "cell 3": {"search": "7 paths that a learned potential proposed, 456 pulls (137 of them drawing together atoms of the film that had lost a bond) and 13 bands met 298 sites and 57 converged saddles, in 22,846 force calls, of which the last 7,857 gained little or nothing.", "barrier_eV": {"r²SCAN": 4.13, "r²SCAN+rVV10": 4.12, "PBEsol": 4.05, "HSE06": 3.98, "DD-PBE0": 3.86}, "r²SCAN": {"lowest_site": {"film's_bonds_changed": {"broken": {"P–O": 3}, "made": {"Si–O": 1}}, "neighbours_Å": "O 1.90, O 1.90, O 1.93, O 1.99, O 2.54", "guest's_Bader_charge_e": 2.55, "cell's_moment_μB": 1.0, "guest's_Hirshfeld_moment_μB": 0.03, "highest_filled_level": {"over_the_film's_valence_edge_eV": 2.79, "share_on_the_guest": 0.04}, "lowest_empty_level": {"over_the_film's_valence_edge_eV": 4.29, "share_on_the_guest": 0.28}, "film's_strain_energy_eV": 13.04, "atoms_within_3.6_Å_of_the_guest_xyz": "O 1.30 -1.34 0.36; O -1.54 -1.09 -0.25; O 1.13 1.15 -1.07; O 0.11 0.30 1.96; P -0.75 1.65 1.57; O -0.29 -1.08 -2.28; Si -1.36 -2.19 -1.45; Si 2.06 2.45 -0.93; Si 2.28 -2.34 1.13"}, "highest_top": {"distance_from_the_lowest_site_Å": 3.8, "film's_bonds_changed_since_then": {"broken": {"Si–O": 1, "P–O": 1}, "made": {"P–O": 3}}, "neighbours_Å": "O 1.72, O 2.09, O 2.45, O 2.65", "guest's_Bader_charge_e": 1.4, "cell's_moment_μB": 1.0, "guest's_Hirshfeld_moment_μB": 1.08, "highest_filled_level": {"over_the_film's_valence_edge_eV": 4.54, "share_on_the_guest": 0.46}, "lowest_empty_level": {"over_the_film's_valence_edge_eV": 5.94, "share_on_the_guest": 0.46}, "film's_strain_energy_eV": 7.51, "atoms_within_3.6_Å_of_the_guest_xyz": "O 0.82 -1.42 0.51; O -1.05 -0.81 -1.62; O 0.70 0.83 2.20; O -0.93 2.31 0.91; Si -0.21 2.17 2.36; P -1.50 -2.20 -1.90; O 1.25 2.16 -2.18; Si 1.20 0.71 -3.07; O -1.05 -3.20 -0.84; O 1.88 -0.79 -2.87"}, "hops": [{"top_eV": 2.41, "top_is": "the highest point of a pull or a band, as no saddle converged", "neighbours_at_the_top_Å": "O 1.93, O 1.95, O 1.99, O 2.17", "next_site_eV": 1.32, "neighbours_there_Å": "O 1.92, O 1.92, O 1.97, O 2.73, O 2.84", "guest_moves_Å": 1.8, "film's_largest_move_Å": 1.2, "lesser_sites_passed": 1}, {"top_eV": 3.37, "neighbours_at_the_top_Å": "O 1.96, O 2.13, O 2.21, O 2.31", "next_site_eV": 1.43, "neighbours_there_Å": "O 1.93, O 1.94, O 1.97, O 2.19, Si 2.51", "guest_moves_Å": 1.8, "film's_largest_move_Å": 2.1, "lesser_sites_passed": 2}, {"top_eV": 3.78, "neighbours_at_the_top_Å": "O 2.00, O 2.00, O 2.12, Si 2.44, O 2.68", "next_site_eV": 2.5, "neighbours_there_Å": "O 1.95, O 1.97, O 2.07, O 2.17, Si 2.46", "guest_moves_Å": 1.5, "film's_largest_move_Å": 1.5, "lesser_sites_passed": 1}, {"top_eV": 3.64, "neighbours_at_the_top_Å": "O 1.69, O 2.02, O 2.10, Si 2.54, O 2.62, O 2.77", "next_site_eV": 1.68, "neighbours_there_Å": "O 1.70, O 2.06, O 2.20, O 2.49, Si 2.59", "guest_moves_Å": 0.7, "film's_largest_move_Å": 2.4, "lesser_sites_passed": 2}, {"top_eV": 4.13, "neighbours_at_the_top_Å": "O 1.72, O 2.09, O 2.45, O 2.65", "next_site_eV": 2.84, "neighbours_there_Å": "O 1.71, O 2.14, O 2.27, O 2.44, P 2.54, O 2.58", "guest_moves_Å": 0.9, "film's_largest_move_Å": 1.9}, {"top_eV": 3.84, "neighbours_at_the_top_Å": "O 1.89, O 2.30, O 2.48", "next_site_eV": 2.74, "neighbours_there_Å": "O 1.71, O 1.95, O 2.42, P 2.52, O 2.68, O 2.70", "guest_moves_Å": 7.7, "film's_largest_move_Å": 4.8, "lesser_sites_passed": 13}], "film's_bonds_changed_at_the_end": {"broken": {"Si–O": 1, "P–O": 2}, "made": {"P–O": 3}}, "lasting_change_in_the_film_eV": 5.8}}}, "doubts": ["Some of these results are doubtful; see the notes after them."], "notes_on_the_results": {"doubts": ["In cell 1 the guest leaves the film damaged, so a lower way probably exists, which may be a collective one.", "At the highest top in cell 2, the state in r²SCAN, r²SCAN+rVV10, PBEsol, HSE06 and DD-PBE0 has a moment of about 3 μB, but the structure was found with 1.", "In cell 2 the guest leaves the film damaged, so a lower way probably exists, which may be a collective one.", "In cell 3 the guest leaves the film damaged, so a lower way probably exists, which may be a collective one."]}, "run_times": ["further relaxations at one charge, in r²SCAN at the searches' cutoff, in our DFT code, 3 runs (111 atoms): 142 to 186 s each on one H100.", "a stretch of the search for hops, in r²SCAN at the searches' cutoff, in our DFT code, 11 runs (111 atoms): 83 to 4,276 s each on one H100.", "searches for saddles and their ends with a learned potential, and not DFT, 6 runs (111 atoms): 555 to 849 s each on one shared H100.", "saddles from proposed paths, in r²SCAN at the searches' cutoff, in our DFT code, 2 runs (111 atoms): 686 to 737 s each on one H100.", "single points in r²SCAN, with the search for lower states, in our DFT code, 12 runs (110 to 111 atoms): 52 to 1,272 s each on 8 vCPUs (AMD EPYC 9755).", "single points in r²SCAN, then r²SCAN+rVV10, then PBEsol, with the search for lower states, in our DFT code, 7 runs (111 atoms): 271 to 403 s each on 8 vCPUs (AMD EPYC 9755).", "single points in HSE06, then DD-PBE0, with the search for lower states, in our DFT code, 7 runs (111 atoms): 31 to 56 s each on one H100.", "relaxations of the film with the guest taken out, in r²SCAN at the searches' cutoff, in our DFT code, 3 runs (110 atoms): 373 to 661 s each on 4 vCPUs (AMD EPYC, AMD EPYC 9755).", "bands that could complete a lower chain, in r²SCAN at the searches' cutoff, in our DFT code, 2 runs (111 atoms): 85 to 116 s each on one H100."]}